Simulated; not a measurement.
{"formula": "LaAg3In2", "space_group": "Cmmm", "property": "electric field gradients and quadrupole couplings", "method": {"name": "r²SCAN", "program": "dft", "known_error": "In our tests on 74 crystals, 83 quadrupole couplings of various elements lay typically 10% from the measured ones, and within 25% four times in five, though small ones can be far off."}, "notes": ["The gradients are for atoms at rest. Vzz is the tensor's principal value of largest size. A coupling is the size of eQVzz/h, for the isotope's tabulated quadrupole moment Q (Stone, IAEA, INDC(NDS)-0833, 2021). A site's number counts its element's sites in the structure's order.", "Spin–orbit coupling is left out, which can move the gradients at and beside In. In our tests it moved some heavy elements' by next to nothing, and Bi's in Bi₂Se₃ by over half."], "caution": "Some of these results are doubtful; see the notes after them.", "values": {"sites": {"La": {"Vzz_1e21_V_per_m2": 4.25, "asymmetry": 0.32, "isotope": "139La", "quadrupole_coupling_size_MHz": 21.1, "highest_NQR_line_MHz": 4.49}, "Ag1": {"Vzz_1e21_V_per_m2": -4.24, "asymmetry": 0.16}, "Ag2": {"Vzz_1e21_V_per_m2": -5.22, "asymmetry": 0.6}, "In": {"Vzz_1e21_V_per_m2": 5.03, "asymmetry": 0.18, "Vzz_axis": "towards a neighbouring In", "isotope": "115In", "quadrupole_coupling_size_MHz": 93.8, "highest_NQR_line_MHz": 15.6}}}, "structure": {"cell": {"a": 5.901, "b": 9.803, "c": 4.701}, "sites": [["La", "2a", 0, 0, 0], ["Ag", "2c", 0.5, 0, 0.5], ["Ag", "4i", 0, 0.3398, 0], ["In", "4f", 0.25, 0.25, 0.5]], "relaxed_in": "r²SCAN", "starting_structure": "a guess, made by putting other elements into another crystal's structure, and relaxing or resizing it with learned potentials"}, "ground_state": {"method": "r²SCAN", "program": "dft", "energy_above_hull_meV_per_atom": 4, "magnetic_order": "none"}, "notes_on_the_results": {"notes": ["By Löwdin's projections, In's p orbital along the axis of Vzz holds 0.75 electrons, and the two across it 0.93 each on average. These counts move charge from anions to cations, so they compare only between sites with like neighbours, and to about 0.03 electron. In our tests an imbalance of under 0.2 electron followed the gradient poorly.", "At La, Ag1 and Ag2, a coarser mesh of k-points may change the gradient by up to a quarter, or by 0.04 × 10²¹ V/m² where it is small."]}, "run_times": {"this_property": ["r²SCAN single point with electric field gradients (6 atoms, 2,940 k-points): 13 s on 16 vCPUs (AMD EPYC).", "r²SCAN single point with electric field gradients (6 atoms, 1,344 k-points): 31 s on 4 vCPUs (AMD EPYC).", "r²SCAN single point (6 atoms, 672 k-points): 21 s on 4 vCPUs (AMD EPYC).", "Together these used 6.9 vCPU-minutes."]}}